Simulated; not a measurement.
{"formula": "V5O9", "space_group": "P-1", "property": "relaxed structure and ground state", "method": {"name": "SCAN", "program": "VASP 6.6.1", "in_general": "The crystal is relaxed with density functional theory in VASP, a plane-wave PAW code, using SCAN, a meta-GGA functional, with spin. DFT starts from a learned potential's guess (PET-MAD or PET-OMat) where that lies near the starting structure, and from the starting structure too where the guess goes far. A few collinear magnetic orders are tried wherever a moment survives, and the relaxation keeps the starting symmetry unless such an order lowers it. All this is at 0 K, for perfectly ordered crystals, without zero-point energy, spin–orbit coupling, a Hubbard U or long-range dispersion forces. VASP gives the energies, forces and stresses, and our own optimiser moves the atoms and the cell, with the stress corrected for the finite cutoff.", "caveats": ["The ground state's runs didn't search the filling of the open d or f shell, so a state of lower energy, perhaps with a gap, may have been missed."]}, "structure": {"cell": {"a": 5.483, "b": 6.95, "c": 8.365, "alpha": 69.87, "beta": 74.9, "gamma": 71.02}, "sites": [["V", "1a", 0, 0, 0], ["V", "1c", 0, 0.5, 0], ["V", "2i", 0.2706, 0.1816, 0.5755], ["V", "2i", 0.2791, 0.6785, 0.5791], ["V", "2i", 0.3542, 0.664, 0.1993], ["V", "2i", 0.3529, 0.1528, 0.2083], ["O", "2i", 0.0288, 0.684, 0.7591], ["O", "2i", 0.0617, 0.7032, 0.4173], ["O", "2i", 0.0875, 0.6989, 0.0755], ["O", "2i", 0.2503, 0.968, 0.1363], ["O", "2i", 0.2887, 0.9928, 0.7972], ["O", "2i", 0.3104, 0.969, 0.461], ["O", "2i", 0.3738, 0.3507, 0.9758], ["O", "2i", 0.4053, 0.35, 0.3249], ["O", "2i", 0.4191, 0.3664, 0.6329]], "relaxed_in": "SCAN", "starting_structure": "a measured one from the Crystallography Open Database", "before_relaxation": {"space_group": "P-1", "cell": {"a": 5.472, "b": 7.002, "c": 8.352, "alpha": 69.5, "beta": 75.09, "gamma": 71.01}, "sites": [["V", "1a", 0, 0, 0], ["V", "1c", 0, 0.5, 0], ["V", "2i", 0.2776, 0.1763, 0.5753], ["V", "2i", 0.2829, 0.6731, 0.5795], ["V", "2i", 0.3466, 0.6634, 0.203], ["V", "2i", 0.35, 0.1549, 0.208], ["O", "2i", 0.0272, 0.6879, 0.7593], ["O", "2i", 0.063, 0.7005, 0.4184], ["O", "2i", 0.085, 0.6939, 0.0793], ["O", "2i", 0.2566, 0.9657, 0.1373], ["O", "2i", 0.2822, 0.9892, 0.8004], ["O", "2i", 0.3109, 0.9667, 0.4596], ["O", "2i", 0.3743, 0.3509, 0.977], ["O", "2i", 0.4056, 0.3499, 0.3226], ["O", "2i", 0.4173, 0.3655, 0.6333]]}}, "values": {"volume_Å3_per_atom": 9.97, "density_g_per_cm3": 4.75, "formation_energy_eV_per_atom": -2.706, "band_gap_eV": 0.0, "magnetic_order": "ferromagnetic", "net_spin_moment_μB_per_formula_unit": 7.0, "largest_atomic_spin_moment_μB": 1.33}, "measured": ["Measured at an unlisted temperature: a = 5.472 Å, b = 7.002 Å, c = 8.352 Å, α = 69.50°, β = 75.09° and γ = 71.01° (Journal of Solid State Chemistry, 1991; COD 1008536). The relaxed volume is 0.2% smaller. In the measured cell, the relaxed fractional coordinates put every atom within 0.05 Å of its measured place."], "notes_on_the_results": {"notes": ["Relaxed V₅O₉: space group P-1, 28 atoms in the primitive cell, 9.97 Å³ per atom, 4.75 g/cm³", "Neighbours: V1 and V2 have 6 O at 1.90 to 2.00 Å [VO₆ octahedron, angles 84 to 96°]. V3, V4, V5 and V6 have 6 O at 1.73 to 2.18 Å [VO₆ octahedron, uneven bonds, angles 75 to 109°]. O1 and O2 have 3 V (1 at 1.73 to 1.75 and 2 at 1.96 to 2.12 Å). O3, O4, O5 and O7 have 3 V at 1.80 to 2.00 Å. O6 and O8 have 4 V at 1.95 to 2.18 Å. O9 has 4 V at 1.96 to 2.12 Å. The shortest V–V distance is 2.78 Å.", "Formation energy: −2.706 eV per atom, from bcc V (space group Im-3m, ferromagnetic in SCAN, unlike the real metal) and O₂ molecules.", "Magnetism: undecided, since a search that included doubled cells couldn't be completed, and an order in one may lie lower. The results here are for the lowest order that was found without doubling the cell, which is ferromagnetic, with a net moment of 7.00 μB per formula unit (μ₀M = 0.585 T). The moments within atomic spheres, whose radii are about 0.4 of each atom's shortest bond and so grow with it, are V1 1.06, V2 1.33, V3 0.85, V4 1.05, V5 1.11, V6 1.28, O1 −0.10, O2 −0.08, O3 −0.07, O4 −0.08, O5 −0.06, O7 −0.09 μB.", "This is the lowest state found from 34 collinear starts. On the structure relaxed from parallel spins, rougher runs with fewer k-points give the states these energies in meV per V, by the share of pairs that are opposed: parallel, 0; all of V3–V4 at 2.78 Å, none of V1–V5 at 2.84 Å, none of V2–V6 at 2.90 Å, all of V3–V6 at 2.98 Å, none of V2–V4 at 3.42 Å, none of V1–V2 at 3.48 Å and none of V4–V6 at 3.48 Å, +36; all of V3–V4 at 2.78 Å, none of V1–V5 at 2.84 Å, all of V2–V6 at 2.90 Å, none of V3–V6 at 2.98 Å, none of V2–V4 at 3.42 Å, all of V1–V2 at 3.48 Å and all of V4–V6 at 3.48 Å, +48. The list leaves out further states, from +50 up.", "Band gap (SCAN): none, so it is a metal. The density of states at the Fermi level, averaged over about 0.1 eV, is 0.18 per eV per atom. Its spin polarisation is 100%, in favour of the majority spin. It is a half-metal: the minority spin has a gap of 3.35 eV, with the Fermi level 2.49 eV above the gap's lower edge."]}, "run_times": {"this_calculation": ["The learned potential PET-OMat, first guess at the structure, which DFT may not use (28 atoms): 11 s on 4 vCPUs (AMD EPYC).", "VASP, SCAN single point, 45 runs (light settings): from 7.2 min (28 atoms, 18 k-points, spin-polarised) to 2.4 h (56 atoms, 30 k-points, spin-polarised) on 16 vCPUs, summing to 25 h.", "VASP, SCAN single point, 5 runs (spin-polarised): from 46 min (28 atoms, 168 k-points) to 3.7 h (56 atoms, 96 k-points) on 32 vCPUs, summing to 8.6 h.", "The learned potential PET-OMat, finite-difference Hessian to precondition DFT's relaxation, 8 runs: from 13 s (28 atoms) to 18 s (56 atoms) on 4 vCPUs, summing to 2.0 min.", "VASP, SCAN relaxation, 7 runs (spin-polarised): from 2.3 h (28 atoms, 90 k-points, 9 steps) to 6.9 h (28 atoms, 90 k-points, 14 steps) on 32 vCPUs, summing to 27 h.", "VASP, SCAN relaxation, unfinished (56 atoms, 40 k-points, spin-polarised): 10 h on 32 vCPUs (AMD EPYC).", "VASP, SCAN single point, unfinished (56 atoms, 96 k-points, spin-polarised): 10 h on 32 vCPUs (AMD EPYC).", "VASP, SCAN single point with band energies (28 atoms, 192 k-points, bands at 320 k-points, spin-polarised): 4.4 h on 32 vCPUs (AMD EPYC).", "Together these used 2336 vCPU-hours."]}}